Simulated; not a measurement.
{"property": "formation energy and charge levels of a defect in a 2D semiconductor or insulator", "host": "monolayer arsenene (buckled honeycomb)", "formula": "As", "defect": "S on a site of As", "symbol": "S_As", "series": ["Atoms on a site of As, in monolayer arsenene, with what is put in changing", "Monolayers with S on the site of an atom, with the host changing"], "method": "Plane-wave PAW DFT in our DFT code, on a free-standing monolayer that repeats only in its plane, with no symmetry and no vibrations. r²SCAN+rVV10 made 64 rough relaxations in a cell of 32 sites at one k-point, from different sites, remade bonds, random moves and net spins, and from the lowest neutral shapes among 120 relaxations in the learned potential PET-MAD and in another. r²SCAN+rVV10 relaxed the lowest few at each charge in the main cell of 72 sites at Γ, and HSE06, which has no dispersion here, relaxed the lowest few of those, and each charge's shape at the next. r²SCAN+rVV10 also tried HSE06's lowest. rev-vdW-DF2 relaxed only r²SCAN+rVV10's lowest, or failing that HSE06's. Each of these three functionals has its own lattice, which is held. Forces were brought under 0.025 eV/Å. The charges from −2 to +2 were tried. The screened hybrid is a single point on HSE06's structure. It is r²SCAN with a share of exact exchange that follows the sheet's calculated screening, from 8% at short range to 100% at long range. Spin–orbit coupling is only in the values that name it, which are single points with any moment along the normal. Each listed charge's lowest state in the main cell was tested by our DFT code's search for lower electronic states. A charged cell is corrected to a lone defect by our own form of the dielectric-slab correction (after Komsa and others, Phys. Rev. X 4, 031044), with r²SCAN+rVV10's static polarisabilities and the far atoms' potentials.", "lab_check_and_known_error": "This kind missed its lab check for levels, sites and ionisation energies, and passed it for the type of doping. The levels were measured by tunnelling in Mo and W dichalcogenides on substrates, while these sheets are free, and are themselves uncertain by 0.1 to 0.35 eV. With spin–orbit shifts added, HSE06's one-electron levels missed 21 measured depths by 0.30 eV on average (14% of the gap, against a mark of 10%), mostly by being shallower, and ordered 87% of clearly different pairs rightly. Its charge transition levels missed 12 by 0.29 eV (15%), the screened hybrid's by 0.27 (14%), and both ordered only 55% rightly. HSE06 had the measured type of doping in 24 of 26 cases, and the site, shape or spin in 10 of 14, some of them measured on thicker crystals, and two hosts' ionisation energies missed by 3% on average. Before doubtful measurements were set aside those were 25 of 29, 10 of 15 and, for three hosts, 6%. No formation energy was checked against a measurement. In r²SCAN+rVV10, and mostly in Mo and W dichalcogenides, a cell about twice as large moved formation energies and levels by 0.02 eV on average (under 1% of the mean energy or gap), though a shallow carrier's can move by 0.2. In that functional VASP repeated 49 formation energies to 0.02 eV on average (0.7% of their mean size), and 99 levels to under 0.01 eV (0.3% of the gap). In 59 cases from across this kind, a search with three times the starts found an HSE06 state that was over 0.1 eV lower (4% of a typical gap) at 10 of 195 charges, by up to 0.85 eV, though at none in a Mo or W dichalcogenide.", "definitions": "A defect counts as named while its guests stay near their sites and no other atom leaves its own by most of a bond. Other defects of the same atoms, such as swaps, weren't searched in full. Charge transition levels are thermodynamic, between the lowest shapes and spins found at each charge, and include the weakly screened energy of charging a sheet in vacuum. Of the band gaps, only the screened hybrid's and G₀W₀'s have that energy too, so a level just beyond another method's edge (a negative depth) can be inside a free sheet's gap. The screened hybrid's depths can be a few tenths of an eV too large, as its gap is mostly wider than G₀W₀'s and lacks spin–orbit coupling. A substrate or a dielectric would narrow the gap, and make donors and acceptors shallower. A carrier spreads over the cell if its mean weight on the outer half of the atoms is over 60% of that on all. A charge that is only such a carrier isn't counted, and a method that doesn't hold a charge has no value for its levels. A defect that is positive at mid-gap acts as a donor, and one that is negative as an acceptor, while a neutral one may still be a deep trap. There two charges are given where a level lies within 0.1 eV, and a neutral defect's spread carrier counts as given up. The screening length is 2π times the in-plane polarisability. One-electron levels are Kohn–Sham eigenvalues above that method's valence band, aligned by the far atoms with no charge correction. They're among the ten bands on either side of the last filled one, less those that spread over the cell. Without spin or spin–orbit coupling each holds two electrons. HSE06's solid reservoirs have r²SCAN+rVV10's cells, which are scaled to its own minimum unless they hold layers, chains or molecules. In a limit that is rich in one of the host's elements, the monolayer sets the other's, and no further compound is considered. A method in which the monolayer is unstable against its elements has no such limits. Heights count from the bent sheet, and nearest atoms are in Å from the defect's middle, with z along the normal. Moments are Hirshfeld's. A small v is a vacancy.", "notes": ["At the charge +2, r²SCAN+rVV10 didn't hold a further hole at the defect.", "In r²SCAN+rVV10 the level to the charge -2 lies well inside the conduction band, and isn't listed."], "host_values": {"lattice_constants_Å": {"HSE06": [3.566], "r²SCAN+rVV10": [3.562], "rev-vdW-DF2": [3.593]}, "bonds_in_HSE06_Å": {"As–As": [2.47]}, "band_gap_eV": {"HSE06": 2.27, "screened hybrid": 3.08, "r²SCAN+rVV10": 1.92, "rev-vdW-DF2": 1.56, "r²SCAN+rVV10 with spin–orbit coupling": 1.8, "G₀W₀ from r²SCAN, on HSE06's structure": 3.05}, "valence_band_from_the_vacuum_eV": {"HSE06": -5.86, "screened hybrid": -6.29, "r²SCAN+rVV10": -5.67, "rev-vdW-DF2": -5.49, "r²SCAN+rVV10 with spin–orbit coupling": -5.54}, "static_screening_length_in_r²SCAN+rVV10_Å": 25.6}, "formation_energy_when_neutral_eV": {"from α-S and solid As (R-3m)": {"HSE06": 0.75, "r²SCAN+rVV10": 0.67, "rev-vdW-DF2": 0.61}, "with As from the monolayer itself": {"HSE06": 0.72, "r²SCAN+rVV10": 0.77, "rev-vdW-DF2": 0.73}}, "charge_with_the_Fermi_level_at_mid_gap": {"HSE06": "0", "screened hybrid": "0", "r²SCAN+rVV10": "0", "rev-vdW-DF2": "0"}, "charges_stable_within_the_gap": {"HSE06": [1, 0, -1], "screened hybrid": [1, 0, -1]}, "charge_transition_levels": [{"transition": "(+1/0)", "from_the_vacuum_eV": {"HSE06": -5.0, "screened hybrid": -5.11, "r²SCAN+rVV10": -5.04, "rev-vdW-DF2": -4.96, "r²SCAN+rVV10 with spin–orbit coupling": -5.04}, "above_the_valence_band_eV": {"HSE06": 0.86, "screened hybrid": 1.19, "r²SCAN+rVV10": 0.63, "rev-vdW-DF2": 0.53, "r²SCAN+rVV10 with spin–orbit coupling": 0.5}, "below_the_conduction_band_eV": {"HSE06": 1.42, "screened hybrid": 1.9, "r²SCAN+rVV10": 1.29, "rev-vdW-DF2": 1.03, "r²SCAN+rVV10 with spin–orbit coupling": 1.29}}, {"transition": "(0/-1)", "from_the_vacuum_eV": {"HSE06": -3.99, "screened hybrid": -3.99, "r²SCAN+rVV10": -4.01, "rev-vdW-DF2": -4.13, "r²SCAN+rVV10 with spin–orbit coupling": -4.01}, "above_the_valence_band_eV": {"HSE06": 1.86, "screened hybrid": 2.31, "r²SCAN+rVV10": 1.66, "rev-vdW-DF2": 1.36, "r²SCAN+rVV10 with spin–orbit coupling": 1.54}, "below_the_conduction_band_eV": {"HSE06": 0.41, "screened hybrid": 0.78, "r²SCAN+rVV10": 0.26, "rev-vdW-DF2": 0.2, "r²SCAN+rVV10 with spin–orbit coupling": 0.26}}], "agreement_of_the_methods": "HSE06, r²SCAN+rVV10 and rev-vdW-DF2 agree on the sign of the formation energy from the elements, and span 0.14 eV, or 19% of the largest. HSE06, screened hybrid, r²SCAN+rVV10 and rev-vdW-DF2 agree on its charge at mid-gap. From the vacuum, the 4 functionals' (+1/0) levels span 0.15 eV, or 7% of HSE06's gap. From the vacuum, the 4 functionals' (0/-1) levels span 0.14 eV, or 6% of HSE06's gap.", "states": [{"charge": 1, "method": "HSE06", "net_spin_μB": 0, "structure": "One S lies 0.23 Å inwards from a site of As, with 3 As at 2.36 Å.", "Bader_charges_e": ["S -0.57"], "one_electron_levels_in_the_gap_eV": {"HSE06": ["1.80: empty, 88% on As, 12% on S"], "r²SCAN+rVV10 with spin–orbit coupling": ["1.29 (×2): empty", "1.57 (×4): empty"]}, "charge_correction_eV": 0.71, "nearest_atoms": ["S 0.00 0.00 0.45", "As 0.00 2.07 -0.69", "As -1.79 -1.03 -0.70", "As 1.79 -1.03 -0.70", "As 1.79 3.06 0.70", "As -1.76 -3.08 0.69", "As -1.79 3.06 0.69", "As 1.76 -3.08 0.69", "As 3.55 0.02 0.69", "As -3.55 0.02 0.69"]}, {"charge": 0, "method": "HSE06", "net_spin_μB": 1, "structure": "One S lies 0.15 Å outwards and 0.29 Å sideways from a site of As, with 2 As at 2.28 Å. From it, that site's other neighbours are 1 As at 3.22 Å. The sheet bends by 0.2 Å across the cell.", "largest_moments_μB": ["As 0.64", "S 0.10"], "Bader_charges_e": ["S -0.62"], "one_electron_levels_in_the_gap_eV": {"HSE06": ["0.29: up, filled, 90% on As, 10% on S", "1.78: down, empty, 93% on As, 7% on S"], "r²SCAN+rVV10 with spin–orbit coupling": ["0.27: filled", "1.31: empty"]}, "nearest_atoms": ["S 0.00 0.00 0.90", "As -1.50 -1.07 -0.44", "As 0.17 1.84 -0.44", "As 2.27 -1.31 -0.97", "As -1.56 3.00 0.85", "As -3.38 -0.15 0.85", "As -1.47 -3.22 0.80", "As 2.06 2.88 0.79", "As 2.08 -3.20 0.56", "As 3.81 -0.21 0.56"]}, {"charge": -1, "method": "HSE06", "net_spin_μB": 0, "structure": "One S lies 0.39 Å outwards and 0.38 Å sideways from a site of As, with 2 As at 2.27 Å. From it, that site's other neighbours are 1 As at 3.75 Å. The sheet bends by 0.3 Å across the cell.", "Bader_charges_e": ["S -0.63"], "one_electron_levels_in_the_gap_eV": {"HSE06": ["1.17: filled, 98% on As"], "r²SCAN+rVV10 with spin–orbit coupling": ["1.00 (×2): filled"]}, "charge_correction_eV": 0.7, "nearest_atoms": ["S 0.00 0.00 1.19", "As -1.35 -1.10 -0.26", "As 0.28 1.71 -0.27", "As 2.49 -1.44 -1.21", "As -1.47 2.96 0.95", "As -3.30 -0.21 0.96", "As 2.15 -3.14 0.49", "As 3.79 -0.29 0.48", "As 2.16 2.85 0.88", "As -1.38 -3.30 0.89"]}], "run_times": ["r²SCAN+rVV10 single point in our DFT code (32 atoms): 14 s on 4 vCPUs (AMD EPYC).", "r²SCAN+rVV10 rough relaxations of the search, up to eight in turn, in our DFT code, 16 runs (32 atoms): 54 to 1,316 s each on 4 vCPUs (AMD EPYC 9755).", "relaxations with a learned potential, and not DFT (32 atoms): 2 s on one shared H100.", "relaxations with the learned potential PET-MAD, and not DFT (32 atoms): 99 s on 16 vCPUs (AMD EPYC).", "r²SCAN+rVV10 single point in our DFT code, 5 runs (72 atoms): 25 to 103 s each on 16 vCPUs (AMD EPYC, AMD EPYC 9755, Intel Xeon, Intel Xeon 6975P-C).", "r²SCAN+rVV10 relaxation in our DFT code, 10 runs (72 atoms): 91 to 467 s each on 16 vCPUs (AMD EPYC 9755, Intel Xeon 6975P-C, Intel Xeon Platinum 8488C).", "HSE06 single point in our DFT code (72 atoms): 18 s on one H200.", "HSE06 relaxation in our DFT code, 7 runs (72 atoms): 15 to 36 s each on one H100.", "HSE06 search for a lower electronic state in our DFT code, 3 runs (72 atoms): 22 to 34 s each on one H100.", "r²SCAN+rVV10 search for a lower electronic state in our DFT code, 3 runs (72 atoms): 143 to 180 s each on 16 vCPUs (AMD EPYC 9755, Intel Xeon 6975P-C).", "screened hybrid single point in our DFT code (72 atoms): 23 s on one H200.", "screened hybrid single point with a search for a lower electronic state in our DFT code, 3 runs (72 atoms): 35 to 67 s each on one H100.", "rev-vdW-DF2 single point in our DFT code (72 atoms): 17 s on 16 vCPUs (AMD EPYC).", "rev-vdW-DF2 relaxation with a search for a lower electronic state in our DFT code, 3 runs (72 atoms): 72 to 206 s each on 16 vCPUs (AMD EPYC 9755).", "r²SCAN+rVV10 spin–orbit single point in our DFT code (72 atoms): 10 s on one H200.", "r²SCAN+rVV10 spin–orbit single point with a search for a lower electronic state in our DFT code, 3 runs (72 atoms): 12 to 25 s each on one H100."]}